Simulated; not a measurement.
{"formula": "CuNiPtO4", "space_group": "Imma", "property": "magnetic ground state among collinear orders", "method": {"name": "r²SCAN+U (U = 2.4 eV on Ni)", "program": "dft", "known_error": "On oxides and halides with a U in our tests, it told rightly whether a magnet has a net moment or is an antiferromagnet in 158 of 184, missed measured ordered moments by 0.3 μB on average, and gave an order to 10 of 11 that really have none. Its competing phases and elements may have used any of our builds. Put on one zero, their energies agreed within 0.13 meV per atom in nine of ten, but about one magnetic run in fifty ended in another state."}, "notes": ["The moments are spins alone, and a site's is that within a sphere whose radius is about 0.4 of its atom's shortest bond.", "A label such as O1 counts that element's sites, in the structure's order.", "The values with spin–orbit coupling rest on a further run, with no atom moved and the spins started along c. All the others leave it out.", "The polarisation is averaged over about 0.1 eV.", "r²SCAN binds monovalent Cu in oxides too weakly against divalent Cu and the metal, by about 0.1 eV for each Cu atom in our test against measurement. So it makes Cu₂O unstable against CuO and Cu, though the real one is stable."], "caution": "Some of these results are doubtful; see the notes after them.", "structure": {"cell": {"a": 5.821, "b": 6.013, "c": 8.703}, "sites": [["Cu", "4e", 0, 0.25, 0.6466], ["Ni", "4c", 0.25, 0.25, 0.25], ["Pt", "4a", 0, 0, 0], ["O", "8h", 0, 0.0182, 0.2308], ["O", "8i", 0.2327, 0.25, 0.0102]], "relaxed_in": "r²SCAN+U (U = 2.4 eV on Ni)", "starting_structure": "a calculated one from the Alexandria database"}, "values": {"magnetic_order": "ferrimagnetic", "kind_of_order_is_decided_in_this_method": true, "net_moment_μB_per_formula_unit": 1.0, "magnetisation_T": 0.15, "site_moments_μB": {"Cu": -0.47, "Ni": 1.57, "Pt": -0.04, "O1": -0.07}, "spin_polarisation_at_fermi_level_percent": 100, "whole_band_gap_of_the_insulating_spin_eV": 1.55, "with_spin_orbit": {"sizes_of_spin_moments_μB": {"Cu": 0.47, "Ni": 1.57}, "net_spin_moment_μB_per_formula_unit": 1.01}, "without_it_on_the_same_k_points": {"sizes_of_spin_moments_μB": {"Cu": 0.47, "Ni": 1.57}, "net_spin_moment_μB_per_formula_unit": 1.0}, "list_of_orders": [{"order": "parallel spins on Ni with Cu opposed", "energy_meV_per_magnetic_atom": 0}, {"order": "spins opposed in none of the Ni–Ni pairs at 2.91 Å and all at 5.29 Å", "energy_meV_per_magnetic_atom": 6.9}, {"order": "spins opposed in half of the Ni–Ni pairs at 2.91 Å and half at 5.29 Å", "energy_meV_per_magnetic_atom": 41}, {"order": "spins opposed in all of the Ni–Ni pairs at 2.91 Å and all at 5.29 Å", "energy_meV_per_magnetic_atom": 58}]}, "ground_state": {"method": "r²SCAN+U", "program": "dft", "energy_above_hull_meV_per_atom": 26}, "notes_on_the_results": {"notes": ["By their coarse meshes of k-points, the list's energies can be several meV off.", "This is the lowest state found from 14 collinear starts. The list's distances and energies, per Ni, are from rougher runs with fewer k-points, on the structure relaxed from parallel spins. With the two compared states relaxed and with the full k-points, the best other state whose large spins aren't parallel lies 6.0 meV per Ni higher. The list leaves out further states, from +50 up.", "The electrons with a U may settle in several states, and this is the lowest that a search found in this cell.", "It is a half-metal, with its gap in the minority spin.", "The crystal comes out as a metal with its U, which suits insulators: a U favours moments, and an order of charges or orbitals that would open a gap can be missed."]}}